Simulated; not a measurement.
{"formula": "ZnAs", "space_group": "Pbca", "property": "infrared spectrum", "method": {"name": "r²SCAN, from the harmonic vibrations at Γ and the Born charges", "program": "dft", "known_error": "In our tests of r²SCAN on 200 measured infrared and Raman lines of 41 crystals, half of the frequencies were within 1.6% and nine in ten within 7%, soft ones worst, but no intensity was compared with a measurement."}, "notes": ["By symmetry, the optical modes are 6Ag + 6B1g + 6B2g + 6B3g, seen in Raman spectra alone; 5B1u + 5B2u + 5B3u, seen in infrared spectra alone; and 6Au, seen in neither.", "Only a few kinds of bond are examined in naming a mode's motion, so it may also stretch others.", "The lines are at their harmonic, transverse frequencies. Stability away from Γ wasn't calculated. Intensities are areas, averaged over directions and for a mole of the formula as it's written. A relative one has the largest as 100, and is null where symmetry forbids the line. Brackets give the direction of the field that is absorbed. Only the main shares of the kinetic energy are given."], "values": {"infrared_active_lines": 15, "strongest_line_cm-1": 224, "its_intensity_km_per_mol": 103, "total_intensity_km_per_mol": 395, "highest_polar_longitudinal_frequency_cm-1": 244, "lines": [{"frequency_cm-1": 58, "symmetry": "Au", "relative_intensity": null, "raman_active": false, "kinetic_energy": "Zn 60%, As 40%"}, {"frequency_cm-1": 60, "symmetry": "B2u (∥ b)", "relative_intensity": 7, "raman_active": false, "kinetic_energy": "Zn 78%, As 22%"}, {"frequency_cm-1": 68, "symmetry": "Au", "relative_intensity": null, "raman_active": false, "kinetic_energy": "Zn 57%, As 43%"}, {"frequency_cm-1": 76, "symmetry": "B2g", "relative_intensity": null, "raman_active": true, "kinetic_energy": "Zn 67%, As 33%"}, {"frequency_cm-1": 77, "symmetry": "B1u (∥ c)", "relative_intensity": 1, "raman_active": false, "kinetic_energy": "Zn 75%, As 25%"}, {"frequency_cm-1": 78, "symmetry": "Ag", "relative_intensity": null, "raman_active": true, "kinetic_energy": "Zn 88%"}, {"frequency_cm-1": 84, "symmetry": "B3u (∥ a)", "relative_intensity": 1, "raman_active": false, "kinetic_energy": "Zn 91%"}, {"frequency_cm-1": 86, "symmetry": "B1g", "relative_intensity": null, "raman_active": true, "kinetic_energy": "Zn 85%"}, {"frequency_cm-1": 86, "symmetry": "B1u (∥ c)", "relative_intensity": 8, "raman_active": false, "kinetic_energy": "As 58%, Zn 42%"}, {"frequency_cm-1": 91, "symmetry": "B2u (∥ b)", "relative_intensity": 0, "raman_active": false, "kinetic_energy": "As 58%, Zn 42%"}, {"frequency_cm-1": 92, "symmetry": "Au", "relative_intensity": null, "raman_active": false, "kinetic_energy": "Zn 55%, As 45%"}, {"frequency_cm-1": 93, "symmetry": "Ag", "relative_intensity": null, "raman_active": true, "kinetic_energy": "Zn 72%, As 28%"}, {"frequency_cm-1": 98, "symmetry": "B3u (∥ a)", "relative_intensity": 9, "raman_active": false, "kinetic_energy": "As 70%, Zn 30%"}, {"frequency_cm-1": 104, "symmetry": "B3g", "relative_intensity": null, "raman_active": true, "kinetic_energy": "Zn 87%"}, {"frequency_cm-1": 106, "symmetry": "B1g", "relative_intensity": null, "raman_active": true, "kinetic_energy": "Zn 67%, As 33%"}, {"frequency_cm-1": 111, "symmetry": "B3g", "relative_intensity": null, "raman_active": true, "kinetic_energy": "Zn 73%, As 27%"}, {"frequency_cm-1": 115, "symmetry": "Ag", "relative_intensity": null, "raman_active": true, "kinetic_energy": "Zn 68%, As 32%"}, {"frequency_cm-1": 122, "symmetry": "B2g", "relative_intensity": null, "raman_active": true, "kinetic_energy": "Zn 92%"}, {"frequency_cm-1": 124, "symmetry": "Au", "relative_intensity": null, "raman_active": false, "kinetic_energy": "As 51%, Zn 49%"}, {"frequency_cm-1": 143, "symmetry": "B2u (∥ b)", "relative_intensity": 6, "raman_active": false, "kinetic_energy": "Zn 56%, As 44%"}, {"frequency_cm-1": 155, "symmetry": "B3u (∥ a)", "relative_intensity": 68, "raman_active": false, "kinetic_energy": "Zn 53%, As 47%", "motion": "stretches Zn–As"}, {"frequency_cm-1": 155, "symmetry": "B3g", "relative_intensity": null, "raman_active": true, "kinetic_energy": "Zn 65%, As 35%"}, {"frequency_cm-1": 155, "symmetry": "B1u (∥ c)", "relative_intensity": 48, "raman_active": false, "kinetic_energy": "As 68%, Zn 32%", "motion": "stretches Zn–As"}, {"frequency_cm-1": 160, "symmetry": "B2g", "relative_intensity": null, "raman_active": true, "kinetic_energy": "Zn 87%"}, {"frequency_cm-1": 174, "symmetry": "B1g", "relative_intensity": null, "raman_active": true, "kinetic_energy": "Zn 56%, As 44%"}, {"frequency_cm-1": 176, "symmetry": "B1u (∥ c)", "relative_intensity": 20, "raman_active": false, "kinetic_energy": "Zn 55%, As 45%", "motion": "stretches Zn–As"}, {"frequency_cm-1": 176, "symmetry": "B2u (∥ b)", "relative_intensity": 5, "raman_active": false, "kinetic_energy": "As 77%, Zn 23%", "motion": "stretches Zn–As"}, {"frequency_cm-1": 187, "symmetry": "B2g", "relative_intensity": null, "raman_active": true, "kinetic_energy": "As 86%", "motion": "stretches Zn–As"}, {"frequency_cm-1": 191, "symmetry": "Au", "relative_intensity": null, "raman_active": false, "kinetic_energy": "As 65%, Zn 35%", "motion": "stretches Zn–As"}, {"frequency_cm-1": 195, "symmetry": "B3g", "relative_intensity": null, "raman_active": true, "kinetic_energy": "As 62%, Zn 38%", "motion": "stretches Zn–As"}, {"frequency_cm-1": 198, "symmetry": "B3u (∥ a)", "relative_intensity": 9, "raman_active": false, "kinetic_energy": "As 70%, Zn 30%", "motion": "stretches Zn–As"}, {"frequency_cm-1": 208, "symmetry": "Ag", "relative_intensity": null, "raman_active": true, "kinetic_energy": "As 66%, Zn 34%", "motion": "stretches Zn–As"}, {"frequency_cm-1": 208, "symmetry": "B1g", "relative_intensity": null, "raman_active": true, "kinetic_energy": "As 52%, Zn 48%", "motion": "stretches Zn–As"}, {"frequency_cm-1": 213, "symmetry": "B3u (∥ a)", "relative_intensity": 51, "raman_active": false, "kinetic_energy": "As 50%, Zn 50%", "motion": "stretches Zn–As"}, {"frequency_cm-1": 214, "symmetry": "B1u (∥ c)", "relative_intensity": 49, "raman_active": false, "kinetic_energy": "Zn 51%, As 49%", "motion": "stretches Zn–As"}, {"frequency_cm-1": 215, "symmetry": "B1g", "relative_intensity": null, "raman_active": true, "kinetic_energy": "As 60%, Zn 40%", "motion": "stretches Zn–As"}, {"frequency_cm-1": 224, "symmetry": "B2u (∥ b)", "relative_intensity": 100, "raman_active": false, "kinetic_energy": "Zn 54%, As 46%", "motion": "stretches Zn–As"}, {"frequency_cm-1": 230, "symmetry": "B3g", "relative_intensity": null, "raman_active": true, "kinetic_energy": "As 68%, Zn 32%", "motion": "stretches Zn–As"}, {"frequency_cm-1": 231, "symmetry": "Au", "relative_intensity": null, "raman_active": false, "kinetic_energy": "As 57%, Zn 43%", "motion": "stretches Zn–As"}, {"frequency_cm-1": 236, "symmetry": "B2g", "relative_intensity": null, "raman_active": true, "kinetic_energy": "As 62%, Zn 38%", "motion": "stretches Zn–As"}, {"frequency_cm-1": 242, "symmetry": "Ag", "relative_intensity": null, "raman_active": true, "kinetic_energy": "As 62%, Zn 38%", "motion": "stretches Zn–As"}, {"frequency_cm-1": 256, "symmetry": "Ag", "relative_intensity": null, "raman_active": true, "kinetic_energy": "As 99%", "motion": "stretches As–As"}, {"frequency_cm-1": 259, "symmetry": "B3g", "relative_intensity": null, "raman_active": true, "kinetic_energy": "As 95%", "motion": "stretches As–As"}, {"frequency_cm-1": 260, "symmetry": "B1g", "relative_intensity": null, "raman_active": true, "kinetic_energy": "As 96%", "motion": "stretches As–As"}, {"frequency_cm-1": 260, "symmetry": "B2g", "relative_intensity": null, "raman_active": true, "kinetic_energy": "As 98%", "motion": "stretches As–As"}]}, "structure": {"cell": {"a": 5.676, "b": 7.24, "c": 7.563}, "sites": [["Zn", "8c", 0.0361, 0.1149, 0.1333], ["As", "8c", 0.1367, 0.5738, 0.8991]], "relaxed_in": "r²SCAN", "starting_structure": "a measured one from the Crystallography Open Database"}, "ground_state": {"method": "r²SCAN", "program": "dft", "energy_above_hull_meV_per_atom": 23, "magnetic_order": "none"}, "notes_on_the_results": {"notes": ["The Born charges, as means over directions and each element's atoms, are 2.10 for Zn and −2.10 for As. A line's dipole needn't follow from the mean Born charges, since their principal values run from 1.63 to 2.38 for Zn and from −2.72 to −1.10 for As.", "The remaining notes are on the crystal's structure and ground state.", "At its size, the gap in r²SCAN is typically 20 to 40% too narrow, by our tests, and can be under half the real one."]}, "run_times": {"this_property": ["r²SCAN DFPT Γ-point phonons, permittivity and Born charges with their ground state (16 atoms, 72 k-points, 336-point k-mesh for the density and further k-points of its own for the field's response): 9 s on one H100 GPU."]}}